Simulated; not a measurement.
{"formula": "MnTh2N3", "space_group": "Immm", "property": "magnetic moments under pressure", "method": {"name": "r²SCAN, from cells of slightly less and more volume with the shape and atoms relaxed, at 0 K", "program": "dft", "known_error": "In our tests of r²SCAN on three strongly magnetic metals, the net moment's fall with pressure was within 12% of the measured one in two of them, but three times too small in YFe₂, and in 29 crystals whose d ln m/d ln V was 1 or more, another meta-GGA found no magnetic order in half, and typically differed by a factor of two in the rest."}, "notes": ["The values leave out spin–orbit coupling.", "The remaining notes are on the crystal's structure and ground state.", "r²SCAN can give a metal moments that are too large, or that the real one lacks, and can choose the wrong order."], "values": {"log_moment_slope_with_log_volume": 0.88, "hydrostatic_bulk_modulus_GPa": 201}, "structure": {"cell": {"a": 3.561, "b": 3.805, "c": 12.781}, "sites": [["Mn", "2a", 0, 0, 0], ["Th", "4i", 0, 0, 0.3546], ["N", "2d", 0.5, 0, 0.5], ["N", "4i", 0, 0, 0.1633]], "relaxed_in": "r²SCAN", "starting_structure": "a calculated one from the Materials Project"}, "ground_state": {"method": "r²SCAN", "program": "dft", "energy_above_hull_meV_per_atom": 0, "magnetic_order": "antiferromagnetic"}, "notes_on_the_results": {"notes": ["With 2% less and more volume (steps of 0.02 in ln V), and the shape and atoms relaxed, in the same magnetic order, the pressure changes by +4.18 and −3.85 GPa, which is a bulk modulus of 201 GPa. Each 1% of volume changes a by 0.42%, b by 0.29% and c by 0.28%.", "The integral of the spin density's size, which is 0.55 μB per atom, changes by −1.78% when squeezed and by +1.74% when stretched, so d ln m/d ln V is 0.88."]}, "run_times": {"this_property": ["r²SCAN relaxation in a fixed cell, 7 runs (12 atoms, 540 k-points, spin-polarised): from 24 s (1 step) to 53 s (4 steps) on 16 vCPUs (AMD EPYC), summing to 4.2 min."]}}